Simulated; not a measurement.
{"formula": "CsCu2Br3", "space_group": "Cmcm", "property": "refractive index and optical absorption", "method": {"name": "r²SCAN+rVV10 by independent particles, moved to HSE06's gap, without excitons, local fields, phonons or spin–orbit coupling", "program": "dft", "known_error": "In our tests on 54 crystals with direct gaps over 1.2 eV, it missed the refractive index measured below the gap by 3% on average, while Abbe numbers were about a quarter too high, and absorption near the edge was often only half the measured."}, "notes": ["The onsets share the error of HSE06's gap. In our tests on 80 compounds of Cu or Ag, HSE06 missed the measured gap by 0.35 eV on average, and was usually too narrow.", "The remaining notes are on the crystal's structure and ground state.", "r²SCAN binds monovalent Cu in halides too weakly against divalent Cu and the metal, by 0.3 to 0.5 eV for each Cu atom in our tests against measurement. So it makes the real CuCl, CuBr and CuI unstable, and halides with less Cu too stable.", "r²SCAN+rVV10 puts Cu's and Ag's filled d levels too high, so such a compound's gap is typically 1 to 2 eV too narrow, and can close."], "caution": "The crystal's structure or ground state is in some doubt; see the notes after the results.", "structure": {"cell": {"a": 9.556, "b": 12.222, "c": 5.733}, "sites": [["Cs", "4c", 0, 0.1679, 0.25], ["Cu", "8e", 0.365, 0, 0], ["Br", "4c", 0, 0.6316, 0.25], ["Br", "8g", 0.2201, 0.8839, 0.25]], "relaxed_in": "r²SCAN+rVV10", "starting_structure": "a measured one from the Crystallography Open Database"}, "values": {"refractive_index_at_long_wavelengths": 1.91, "electronic_permittivity": 3.64, "refractive_index_at_589_nm": 1.96, "refractive_index_at_589_nm_by_polarisation": {"along a": 1.95, "along b": 1.96, "along c": 1.96}, "birefringence_at_long_wavelengths": 0.014, "birefringence_at_589_nm": 0.011, "abbe_number": 25, "onset_of_direct_absorption_at_1_per_μm_eV": 3.48, "onset_above_band_gap_eV": 0.39, "onset_of_direct_absorption_at_10_per_μm_eV": 5.34, "direct_absorption_at_589_nm_per_μm": 0, "efficiency_of_an_ideal_solar_cell_0.5_μm_thick_by_direct_absorption_percent": 1.8}, "ground_state": {"method": "r²SCAN+rVV10", "program": "dft", "energy_above_hull_meV_per_atom": 1, "magnetic_order": "none"}, "notes_on_the_results": {"notes": ["Every transition is moved up by 1.21 eV, which makes the least direct gap 3.09 eV, as in HSE06. That is also its band gap.", "The transition across r²SCAN+rVV10's least direct gap, at Γ, is weak: its Kane energy 2|p|²/m is 0.31 eV, as a mean over polarisations (0.94 along a, 0.00 along b and 0.00 along c). The first transition at that point whose mean Kane energy is 1 eV or more lies 2.44 eV higher.", "Direct absorption that is under 1 per μm, but can still matter in a thick piece, begins at the least direct gap of 3.09 eV.", "Some polarisation reaches 1 per μm at 3.15 eV, and at 3.62 eV all of them do, a spread of 0.47 eV. By axis, it is first reached at 3.15 eV along a, 3.62 eV along b and 3.46 eV along c.", "Up to 10 eV, the mean ε₂, smoothed, has a peak of 6.6 at 9.3 eV.", "Sunlight (AM1.5G) offers 1.4 mA/cm² above the band gap of 3.09 eV, of which a film 500 nm thick on a mirror, with no reflection at its front, absorbs 0.7. With only the radiative loss of a perfect absorber with that gap, a film's efficiency would be 1.8%.", "The remaining notes are on the crystal's structure and ground state.", "Its volume ends 5% smaller than in the measured structure from which it began, which is beyond the usual error."]}, "run_times": {"this_property": ["HSE06 single point with band energies (12 atoms, 36 k-points, bands at 4 k-points): 19 s on 16 vCPUs (AMD EPYC).", "r²SCAN+rVV10 single point with independent-particle optics, 2 runs (12 atoms, 54 k-points): 22 s (1 k-point for the optics, 23 empty bands) and 4.7 min (60 empty bands) on 4 vCPUs (AMD EPYC).", "Together these used 25 vCPU-minutes."]}}